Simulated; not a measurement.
{"formula": "NbSe2", "space_group": "R3m", "property": "core-level shift in X-ray photoemission", "of": {"line": "Se 3d", "reference": "2H-NbSe₂, in space group 194"}, "method": {"name": "r²SCAN without spin–orbit coupling, with a core electron lifted to the Fermi level on one atom in a supercell of 48 atoms, and the valence electrons relaxed (ΔSCF). Our own script subtracts the reference crystal's result", "program": "VASP 6.6.1", "known_error": "Our only tests on magnets were ten lines of Fe, Co, Ni, NiO, Co₃Sn₂S₂, CuBi₂O₄ and VN (to which r²SCAN gives moments), of which divalent Cu's lay 1.5 eV below the measured one, and the others from 0.7 below to 0.4 above, while in ionic oxides without moments most lines were about 1 eV too high."}, "notes": ["The sites of Se are numbered as the structure lists them, and a value without a site is the mean over its atoms.", "A positive shift is a higher binding energy than the reference's. The initial-state part is from the level's depth in the ground state, and the screening part is positive where the hole is screened less well than in the reference. Satellites, vibrations and surfaces are left out.", "The level's depth is from the crystal's own cell, and the screening part from two runs of the supercell with the same settings, with the hole and without. There the hole's atom is a species of its own, and the others may have softer PAW files.", "The reference was calculated at its measured structure.", "The remaining notes are on the crystal's structure and ground state.", "r²SCAN+rVV10 can give a metal moments that are too large, or that the real one lacks, and can choose the wrong order."], "caution": "The crystal's structure or ground state is in some doubt; see the notes after the results.", "structure": {"cell": {"a": 3.473, "c": 19.378}, "sites": [["Nb", "3a", 0, 0, 0], ["Se", "3a", 0, 0, 0.2474], ["Se", "3a", 0, 0, 0.4196]], "relaxed_in": "r²SCAN+rVV10", "starting_structure": "a measured one from the Crystallography Open Database"}, "values": {"binding_energy_from_the_fermi_level_eV": 53.29, "binding_energy_shift_eV": 0.19, "initial_state_part_eV": 0.12, "screening_part_eV": 0.07, "binding_energy_from_the_fermi_level_by_site_eV": {"Se1": 53.29, "Se2": 53.29}, "binding_energy_shift_by_site_eV": {"Se1": 0.19, "Se2": 0.19}, "initial_state_part_by_site_eV": {"Se1": 0.12, "Se2": 0.11}, "screening_part_by_site_eV": {"Se1": 0.07, "Se2": 0.07}, "counted_from": "the Fermi level", "reference_counted_from": "the Fermi level"}, "ground_state": {"method": "r²SCAN+rVV10", "program": "our DFT code", "energy_above_hull_meV_per_atom": 0, "magnetic_order": "ferromagnetic", "kind_of_order_is_decided_in_this_method": false}, "notes_on_the_results": {"notes": ["The spins were started in the crystal's ferromagnetic order. The reference, 2H-NbSe₂, is calculated with no moments allowed, so any shift includes what the moments themselves do.", "The remaining notes are on the crystal's structure and ground state.", "The magnetic order is undecided, since the lowest states are too close to rank with confidence.", "The gap depends on the order: in r²SCAN+rVV10 and on the same k-points, another state, with opposed spins and no net moment, has a gap of 0.26 eV."]}, "run_times": {"this_property": ["VASP, r²SCAN ground state with its core levels, 2 runs: 56 s (6 atoms, 784 k-points) and 1.9 min (3 atoms, 3,200 k-points, spin-polarised) on 16 vCPUs.", "VASP, r²SCAN ΔSCF core-level binding energy from a ground state and a core-hole run, 3 runs (3×3×3 k-mesh): from 6.2 min (48 atoms, spin-polarised) to 11 min (54 atoms) on 16 vCPUs (AMD EPYC), summing to 24 min.", "Together these used 7.2 vCPU-hours.", "Its runs, timed or not, include those on its reference."]}}